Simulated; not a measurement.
{"formula": "ZrO2", "space_group": "Fm-3m", "property": "relaxed structure and ground state", "method": {"name": "PBE0", "program": "dft", "in_general": "The crystal is relaxed with density functional theory in a plane-wave PAW code, using PBE0, a hybrid functional with a quarter of exact exchange, with spin. DFT starts from a learned potential's guess (PET-MAD or PET-OMat) where that lies near the starting structure, and from the starting structure too where the guess goes far. A few collinear magnetic orders are tried wherever a moment survives, and the relaxation keeps the starting symmetry unless such an order lowers it. All this is at 0 K, for perfectly ordered crystals, without zero-point energy, spin–orbit coupling, a Hubbard U or long-range dispersion forces. Here r²SCAN relaxes each crystal first and searches its magnetic orders. PBE0 then relaxes it again on a coarser k-mesh, and its energy is corrected to the usual mesh by the change that r²SCAN shows between the two. In HSE06, where we tested it, that leaves an error of about 2 meV per atom in an insulator, and up to 20 in a metal. Where both functionals give a crystal no moments and a gap of over 0.15 eV, and r²SCAN shows that the coarser mesh displaces its structure, that is corrected in the same way.", "caveats": ["Pure ZrO₂ is cubic only when very hot. Cubic crystals measured at room temperature usually hold Y or Ca, with O vacancies. This is the pure oxide."]}, "values": {"volume_Å3_per_atom": 10.86, "density_g_per_cm3": 6.28, "formation_energy_eV_per_atom": -3.56, "band_gap_eV": 5.77, "least_direct_gap_eV": 6.18, "magnetic_order": "none"}, "structure": {"cell": {"a": 5.071}, "sites": [["Zr", "4a", 0, 0, 0], ["O", "8c", 0.25, 0.25, 0.25]], "relaxed_in": "PBE0", "starting_structure": "a measured one from the Crystallography Open Database", "before_relaxation": {"space_group": "Fm-3m", "cell": {"a": 5.09}, "sites": [["Zr", "4a", 0, 0, 0], ["O", "8c", 0.25, 0.25, 0.25]]}}, "measured": ["Measured at an unlisted temperature: a = 5.090 Å (Katz, Journal of the American Ceramic Society 54, 531, 1971; COD 1521753). The relaxed volume is 1.1% smaller."], "notes_on_the_results": {"notes": ["Relaxed ZrO₂: space group Fm-3m, 3 atoms in the primitive cell, 10.86 Å³ per atom, 6.28 g/cm³", "Neighbours: Zr has 8 O at 2.20 Å [ZrO₈ cube]. O has 4 Zr at 2.20 Å. The shortest Zr–Zr distance is 3.59 Å.", "Formation energy: −3.560 eV per atom, from hcp Zr (space group P6_3/mmc) and O₂ molecules.", "Magnetism: no moments.", "r²SCAN had relaxed the crystal to 10.99 Å³ per atom.", "Band gap (PBE0): 5.77 eV, indirect, from X to Γ. The least direct gap is 6.18 eV, at X. On this structure r²SCAN's gap is 3.92 eV, and its least direct gap is 4.33 eV."]}, "run_times": {"this_calculation": ["r²SCAN single point, 4 runs (3 atoms): from 1 s (5×5×5 k-mesh) to 4 s (11×11×11 k-mesh) on 4 vCPUs (Intel Xeon), summing to 9 s.", "r²SCAN relaxation (3 atoms, 7×7×7 k-mesh, 4 steps): 2 s on 4 vCPUs (Intel Xeon 6975P-C).", "PBE0 relaxation (3 atoms, 5×5×5 k-mesh, 4 steps): 10 s on 16 vCPUs (Intel Xeon).", "r²SCAN single point with band energies, 2 runs (3 atoms, 7×7×7 k-mesh): 1 s (bands at 5 k-points) and 4 s (bands at 73 k-points) on 4 vCPUs (Intel Xeon).", "PBE0 single point with band energies (3 atoms, 6×6×6 k-mesh, bands at 2 k-points): 5 s on 16 vCPUs (Intel Xeon).", "Together these used 5.1 vCPU-minutes."]}}